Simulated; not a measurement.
{"formula": "Sr3CaMnO6", "space_group": "R-3c", "property": "magnetic ordering temperature, exchange couplings and magnons", "method": {"name": "r²SCAN+U (U = 1.7 eV on Mn) fit to collinear orders' energies, with a classical Monte Carlo", "program": "The DFT code and UppASD 6.0.2", "known_error": "On oxides and fluorides with a U it was mostly too low, and came within a quarter of the measured ordering temperature for 7 of 9 in our first test but only 1 of 11 in a second, where it gave 0.1 to 2 times the measured one, and it was far too high for a ferromagnetic iodide."}, "notes": ["The couplings are from the energies of collinear orders, with the relaxed crystal held. 11 runs were made, in cells of up to 44 atoms. The k-meshes have 16 to 32 points.", "The magnons are from linear spin-wave theory without anisotropy.", "The Curie–Weiss temperature is much rougher than an ordering temperature, and can have the wrong sign where couplings compete.", "A coupling's neighbours are the number of such pairs that an atom of its first site has, on average.", "With the same couplings, quantum spins S would have mean-field and Curie–Weiss temperatures (S + 1)/S times as large as these classical ones.", "With a U the couplings and magnons may still be too strong. Classical spins order too low, which can hide that in the temperature.", "The remaining notes are on the crystal's structure and ground state.", "In our tests on oxides, the gap in r²SCAN with a U missed measured ones by 0.5 eV on average, and was about as often too wide as too narrow.", "r²SCAN+U can choose the wrong magnetic order, or give one to a crystal that really has none."], "structure": {"cell": {"a": 9.634, "c": 11.371}, "sites": [["Sr", "18e", 0.3643, 0, 0.25], ["Ca", "6a", 0, 0, 0.25], ["Mn", "6b", 0, 0, 0], ["O", "36f", 0.0217, 0.1733, 0.3988]], "relaxed_in": "r²SCAN+U (U = 1.7 eV on Mn)", "starting_structure": "a guess, made by putting other elements into another crystal's structure, and relaxing or resizing it with learned potentials"}, "values": {"neel_temperature_K": 7.5, "mean_field_temperature_K": 10, "curie_weiss_temperature_K": -5.1, "model_keeps_the_order": true, "magnon_bandwidth_meV": 2.2, "fastest_magnon_speed_km_per_s": 1.1, "slowest_magnon_speed_km_per_s": 0.63, "mean_spins_with_what_they_induce_μB": {"Mn": 3.0}, "chief_couplings": [{"pair": "Mn–Mn", "distance_Å": 5.69, "neighbours": 2, "spins": "opposed", "J_meV": -0.69}, {"pair": "Mn–Mn", "distance_Å": 5.88, "neighbours": 6, "spins": "opposed", "J_meV": -0.1}, {"pair": "Mn–Mn", "distance_Å": 6.73, "neighbours": 6, "spins": "parallel", "J_meV": 0.11}]}, "ground_state": {"method": "r²SCAN+U", "program": "dft", "energy_above_hull_meV_per_atom": 0, "magnetic_order": "antiferromagnetic"}, "notes_on_the_results": {"notes": ["They are fitted to E = −Σ J e·e over pairs of unit vectors, so a positive J favours parallel spins. There are 4 couplings, out to 9.4 Å, which take in those of longer bonds. Of the couplings, 1 is too small to tell from none, and taken as none. The fit misses the energies by 0.00 meV per spin, where those energies span 2.0 meV per spin.", "All of one atom's couplings add up to: Mn +2.63 meV. In such a sum each counts as positive where it favours this order. In the model, parallel spins lie 2.0 meV per spin above this order, with the structure held.", "In the model this order is stable against every small turn, so no spiral, canting or other order lies lower."]}, "run_times": {"this_property": ["r²SCAN+U single point, 4 runs (spin-polarised): from 14 s (22 atoms, 32 k-points) to 32 s (44 atoms, 16 k-points) on 4 vCPUs (AMD EPYC), summing to 87 s.", "r²SCAN+U single point, 7 runs (44 atoms, 16 k-points, spin-polarised): 11 to 25 s each on 16 vCPUs (AMD EPYC), summing to 2.1 min.", "UppASD, classical Heisenberg Monte Carlo temperature scan with the model's ground state and spin waves (2 spins and 14 couplings per cell, supercells of some thousands of spins): 22 s on 16 vCPUs (AMD EPYC).", "Together these used 45 vCPU-minutes."]}}